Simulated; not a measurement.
{"formula": "TlGe3TaO9", "space_group": "P-6c2", "property": "second-order optical susceptibility", "method": {"name": "r²SCAN perturbation theory to third order, for the electrons at low frequency with the ions held", "program": "The DFT code, with our own scripts for the figures over directions", "known_error": "In our tests on 17 crystals with gaps over 1.5 eV in r²SCAN, a main entry was typically 15% from the one measured with infrared light and at worst 3 times it, in NaNO₂, and small entries were far rougher."}, "notes": ["The response has local fields but no excitons, and keeps r²SCAN's own gap, which is about 4.4 eV on its k-mesh, though a mesh can miss the band edges.", "d is half of χ⁽²⁾, in Voigt's notation with x along a and z along c. Symmetry, and Kleinman's at low frequency, gives the entries that aren't listed, and all change sign in the inverted crystal.", "A powder's d is Kurtz and Perry's root mean square over orientations, which ignores phase matching. The largest d is a size, without its sign.", "Miller's ratio is the powder's d over the cube of the mean linear susceptibility.", "A direction in square brackets is a lattice vector's.", "The tests that give the known error had no compound of Tl.", "The values leave out spin–orbit coupling.", "The remaining notes are on the crystal's structure and ground state.", "In a wide-gap oxide of Ti, V, Nb, Ta, Mo or W, the gap in r²SCAN is typically 0 to 15% below the measured edge of absorption, by our tests."], "values": {"powder_d_pm_per_V": 0.21, "largest_d_with_pump_and_harmonic_polarised_alike_pm_per_V": 0.31, "light_polarised_for_that_d": "along [1 −1 0]", "d_pm_per_V": {"d22": 0.31}, "refractive_indices_for_light_polarised": {"across c": 1.831, "along c": 1.852}, "miller_ratio_pm_per_V": 0.016}, "structure": {"cell": {"a": 7.047, "c": 10.196}, "sites": [["Tl", "2a", 0, 0, 0], ["Ge", "6k", 0.4511, 0.0445, 0.25], ["Ta", "2c", "1/3", "2/3", 0], ["O", "6k", 0.4032, 0.2666, 0.25], ["O", "12l", 0.1063, 0.4333, 0.1102]], "relaxed_in": "r²SCAN", "starting_structure": "a measured one from the Crystallography Open Database"}, "ground_state": {"method": "r²SCAN", "program": "dft", "energy_above_hull_meV_per_atom": 15, "magnetic_order": "none"}, "run_times": {"this_property": ["r²SCAN DFPT Raman tensors and χ⁽²⁾ with their ground state (28 atoms, 18 k-points, further k-points of its own for the field's response): 3.1 min on 16 vCPUs (Intel Xeon)."]}}